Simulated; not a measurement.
{"series": "on α-cristobalite SiO₂(101) with 4.9 single silanols per nm²: Al₂L₆ binds at O–H and loses L as HL", "what_changes": "the ligand L", "about": "These values are gathered from the members' own records, and the series may have further members that aren't given here. A pair of members is compared in the methods that have both. The methods disagree on it if two put it in opposite orders, each by more than any stated margin, and it's otherwise too close to tell if one is within that margin. Signs are counted likewise. A percentage is null where the mean size is within the margin. Agreement between methods doesn't show that they're right.", "quantities": [{"quantity": "the barrier from the lowest earlier minimum on the surface to the saddle, in eV", "methods_and_checks": [{"for": ["Cl"], "about": "Plane-wave PAW DFT on slabs in VASP 6.6.1, with no zero-point terms. A learned potential proposed the structures, r²SCAN+rVV10 converged them, and any other method is a single point on those. This sort of step missed our check against measurements. Against 4 measured apparent activation energies, of silanes with silica's OH and of water with Al–CH₃, with zero-point terms added, r²SCAN+rVV10 was off by 0.27 eV on average (31% of their mean size), and too low in 2. On the same structures the error was 0.26 eV (30%) in HSE06-D3(BJ), 0.28 eV (33%) in rev-vdW-DF2, 0.48 eV (56%) in RPBE. Of 5 differences over 0.3 eV between those cases, r²SCAN+rVV10 had the right sign in 3, and was off by 0.45 eV (55%) on average. One reference was measured in supercritical CO₂, and one is our slope through two measured rates. No barrier of a metal precursor, or on a nitride, was checked. As a rough test of energies, one molecule's ligand exchanges in r²SCAN+rVV10 released this share of a whole cycle's measured heat, which includes the film's condensation: 72% for Al₂O₃. These checks, and any counts of repeated searches, are from calculations in our DFT code, another code. On our DFT code's structures for 81 cases, VASP's barriers and energies differed from that code's by a mean 0.016 eV in r²SCAN+rVV10 (1.4% of their mean size), by 0.009 eV or less in HSE06-D3(BJ) and RPBE (under 1%), and by 0.031 eV in rev-vdW-DF2 (3%). In the 38 quickest of 64 cases that were repeated whole, r²SCAN+rVV10's values differed by a median 0.013 eV (1%). But three of those searches ended with another path or site, and had values up to fourfold, or 1.5 eV, apart. RPBE has no dispersion term, so can put a state that dispersion binds, as it does a large adsorbed molecule, far too high. The methods' agreement is therefore also counted without it."}, {"for": ["Me"], "about": "Plane-wave PAW DFT on slabs in VASP 6.6.1, with no zero-point terms. A learned potential proposed the structures, r²SCAN+rVV10 converged them, and any other method is a single point on those. This sort of step missed our check against measurements. Against 4 measured apparent activation energies, of silanes with silica's OH and of water with Al–CH₃, with zero-point terms added, r²SCAN+rVV10 was off by 0.27 eV on average (31% of their mean size), and too low in 2. On the same structures the error was 0.26 eV (30%) in HSE06-D3(BJ), 0.28 eV (33%) in rev-vdW-DF2, 0.48 eV (56%) in RPBE. Of 5 differences over 0.3 eV between those cases, r²SCAN+rVV10 had the right sign in 3, and was off by 0.45 eV (55%) on average. One reference was measured in supercritical CO₂, and one is our slope through two measured rates. No barrier of a metal precursor, or on a nitride, was checked. As a rough test of energies, one molecule's ligand exchanges in r²SCAN+rVV10 released this share of a whole cycle's measured heat, which includes the film's condensation: 72% for Al₂O₃. These checks, and any counts of repeated searches, are from calculations in our DFT code, another code. On our DFT code's structures for 81 cases, VASP's barriers and energies differed from that code's by a mean 0.016 eV in r²SCAN+rVV10 (1.4% of their mean size), by 0.009 eV or less in HSE06-D3(BJ) and RPBE (under 1%), and by 0.031 eV in rev-vdW-DF2 (3%). In the 38 quickest of 64 cases that were repeated whole, r²SCAN+rVV10's values differed by a median 0.013 eV (1%). But three of those searches ended with another path or site, and had values up to fourfold, or 1.5 eV, apart. RPBE has no dispersion term, so can put a state that dispersion binds, as it does a large adsorbed molecule, far too high. The methods' agreement is therefore also counted without it. A value “on a cluster” is a hybrid's on the slab, corrected to the named method on a cluster that is cut from it, and so isn't independent of that hybrid's."}], "members": [{"member": "Cl", "note": "Its own record lists a doubt. Its path starts with a bond already parted, so its barrier may be only a later part's.", "r²SCAN+rVV10": 0.53, "HSE06-D3(BJ)": 0.54, "rev-vdW-DF2": 0.45, "RPBE": 0.36}, {"member": "Me", "r²SCAN+rVV10": 0.5, "HSE06-D3(BJ)": 0.56, "rev-vdW-DF2": 0.53, "RPBE": 0.84, "ωB97M-V on a cluster": 0.65}], "agreement": {"margin": 0.03, "all methods but RPBE and ωB97M-V on a cluster": {"on_each_member's_sign": {"agree": 2, "disagree": 0}, "on_each_pair's_order": {"agree": 0, "disagree": 0, "too_close_to_tell": 1}}, "all methods": {"on_each_member's_sign": {"agree": 2, "disagree": 0}, "on_each_pair's_order": {"agree": 0, "disagree": 0, "too_close_to_tell": 1}}, "HSE06-D3(BJ) against r²SCAN+rVV10": {"on_each_member's_sign": {"agree": 2, "disagree": 0}, "on_each_pair's_order": {"agree": 0, "disagree": 0, "too_close_to_tell": 1}, "mean_difference": 0.035, "mean_absolute_difference_as_percent_of_the_mean_size": 6.8, "mean_absolute_difference_in_changes_between_members_as_percent_of_their_mean_size": 166.7}, "rev-vdW-DF2 against r²SCAN+rVV10": {"on_each_member's_sign": {"agree": 2, "disagree": 0}, "on_each_pair's_order": {"agree": 0, "disagree": 0, "too_close_to_tell": 1}, "mean_difference": -0.025, "mean_absolute_difference_as_percent_of_the_mean_size": 10.7, "mean_absolute_difference_in_changes_between_members_as_percent_of_their_mean_size": 366.7}, "RPBE against r²SCAN+rVV10": {"on_each_member's_sign": {"agree": 2, "disagree": 0}, "on_each_pair's_order": {"agree": 0, "disagree": 0, "too_close_to_tell": 1}, "mean_difference": 0.085, "mean_absolute_difference_as_percent_of_the_mean_size": 49.5, "mean_absolute_difference_in_changes_between_members_as_percent_of_their_mean_size": 1700.0}}}, {"quantity": "the largest rise on the whole way from the reactants to the products, any desorption included, in eV", "methods_and_checks": [{"for": ["Cl"], "about": "Plane-wave PAW DFT on slabs in VASP 6.6.1, with no zero-point terms. A learned potential proposed the structures, r²SCAN+rVV10 converged them, and any other method is a single point on those. This sort of step missed our check against measurements. Against 4 measured apparent activation energies, of silanes with silica's OH and of water with Al–CH₃, with zero-point terms added, r²SCAN+rVV10 was off by 0.27 eV on average (31% of their mean size), and too low in 2. On the same structures the error was 0.26 eV (30%) in HSE06-D3(BJ), 0.28 eV (33%) in rev-vdW-DF2, 0.48 eV (56%) in RPBE. Of 5 differences over 0.3 eV between those cases, r²SCAN+rVV10 had the right sign in 3, and was off by 0.45 eV (55%) on average. One reference was measured in supercritical CO₂, and one is our slope through two measured rates. No barrier of a metal precursor, or on a nitride, was checked. As a rough test of energies, one molecule's ligand exchanges in r²SCAN+rVV10 released this share of a whole cycle's measured heat, which includes the film's condensation: 72% for Al₂O₃. These checks, and any counts of repeated searches, are from calculations in our DFT code, another code. On our DFT code's structures for 81 cases, VASP's barriers and energies differed from that code's by a mean 0.016 eV in r²SCAN+rVV10 (1.4% of their mean size), by 0.009 eV or less in HSE06-D3(BJ) and RPBE (under 1%), and by 0.031 eV in rev-vdW-DF2 (3%). In the 38 quickest of 64 cases that were repeated whole, r²SCAN+rVV10's values differed by a median 0.013 eV (1%). But three of those searches ended with another path or site, and had values up to fourfold, or 1.5 eV, apart. RPBE has no dispersion term, so can put a state that dispersion binds, as it does a large adsorbed molecule, far too high. The methods' agreement is therefore also counted without it."}, {"for": ["Me"], "about": "Plane-wave PAW DFT on slabs in VASP 6.6.1, with no zero-point terms. A learned potential proposed the structures, r²SCAN+rVV10 converged them, and any other method is a single point on those. This sort of step missed our check against measurements. Against 4 measured apparent activation energies, of silanes with silica's OH and of water with Al–CH₃, with zero-point terms added, r²SCAN+rVV10 was off by 0.27 eV on average (31% of their mean size), and too low in 2. On the same structures the error was 0.26 eV (30%) in HSE06-D3(BJ), 0.28 eV (33%) in rev-vdW-DF2, 0.48 eV (56%) in RPBE. Of 5 differences over 0.3 eV between those cases, r²SCAN+rVV10 had the right sign in 3, and was off by 0.45 eV (55%) on average. One reference was measured in supercritical CO₂, and one is our slope through two measured rates. No barrier of a metal precursor, or on a nitride, was checked. As a rough test of energies, one molecule's ligand exchanges in r²SCAN+rVV10 released this share of a whole cycle's measured heat, which includes the film's condensation: 72% for Al₂O₃. These checks, and any counts of repeated searches, are from calculations in our DFT code, another code. On our DFT code's structures for 81 cases, VASP's barriers and energies differed from that code's by a mean 0.016 eV in r²SCAN+rVV10 (1.4% of their mean size), by 0.009 eV or less in HSE06-D3(BJ) and RPBE (under 1%), and by 0.031 eV in rev-vdW-DF2 (3%). In the 38 quickest of 64 cases that were repeated whole, r²SCAN+rVV10's values differed by a median 0.013 eV (1%). But three of those searches ended with another path or site, and had values up to fourfold, or 1.5 eV, apart. RPBE has no dispersion term, so can put a state that dispersion binds, as it does a large adsorbed molecule, far too high. The methods' agreement is therefore also counted without it. A value “on a cluster” is a hybrid's on the slab, corrected to the named method on a cluster that is cut from it, and so isn't independent of that hybrid's."}], "members": [{"member": "Cl", "note": "Its own record lists a doubt. Its path starts with a bond already parted, so its barrier may be only a later part's.", "r²SCAN+rVV10": 0.57, "HSE06-D3(BJ)": 0.54, "rev-vdW-DF2": 0.46, "RPBE": 0.66}, {"member": "Me", "r²SCAN+rVV10": 0.5, "HSE06-D3(BJ)": 0.56, "rev-vdW-DF2": 0.53, "RPBE": 1.15, "ωB97M-V on a cluster": 0.65}], "agreement": {"margin": 0.03, "all methods but RPBE and ωB97M-V on a cluster": {"on_each_member's_sign": {"agree": 2, "disagree": 0}, "on_each_pair's_order": {"agree": 0, "disagree": 1}}, "all methods": {"on_each_member's_sign": {"agree": 2, "disagree": 0}, "on_each_pair's_order": {"agree": 0, "disagree": 1}}, "HSE06-D3(BJ) against r²SCAN+rVV10": {"on_each_member's_sign": {"agree": 2, "disagree": 0}, "on_each_pair's_order": {"agree": 0, "disagree": 0, "too_close_to_tell": 1}, "mean_difference": 0.015, "mean_absolute_difference_as_percent_of_the_mean_size": 8.4, "mean_absolute_difference_in_changes_between_members_as_percent_of_their_mean_size": 128.6}, "rev-vdW-DF2 against r²SCAN+rVV10": {"on_each_member's_sign": {"agree": 2, "disagree": 0}, "on_each_pair's_order": {"agree": 0, "disagree": 1}, "mean_difference": -0.04, "mean_absolute_difference_as_percent_of_the_mean_size": 13.1, "mean_absolute_difference_in_changes_between_members_as_percent_of_their_mean_size": 200.0}, "RPBE against r²SCAN+rVV10": {"on_each_member's_sign": {"agree": 2, "disagree": 0}, "on_each_pair's_order": {"agree": 0, "disagree": 1}, "mean_difference": 0.37, "mean_absolute_difference_as_percent_of_the_mean_size": 69.2, "mean_absolute_difference_in_changes_between_members_as_percent_of_their_mean_size": 800.0}}}, {"quantity": "the saddle's energy from the gas, in eV", "methods_and_checks": [{"for": ["Cl"], "about": "Plane-wave PAW DFT on slabs in VASP 6.6.1, with no zero-point terms. A learned potential proposed the structures, r²SCAN+rVV10 converged them, and any other method is a single point on those. This sort of step missed our check against measurements. Against 4 measured apparent activation energies, of silanes with silica's OH and of water with Al–CH₃, with zero-point terms added, r²SCAN+rVV10 was off by 0.27 eV on average (31% of their mean size), and too low in 2. On the same structures the error was 0.26 eV (30%) in HSE06-D3(BJ), 0.28 eV (33%) in rev-vdW-DF2, 0.48 eV (56%) in RPBE. Of 5 differences over 0.3 eV between those cases, r²SCAN+rVV10 had the right sign in 3, and was off by 0.45 eV (55%) on average. One reference was measured in supercritical CO₂, and one is our slope through two measured rates. No barrier of a metal precursor, or on a nitride, was checked. As a rough test of energies, one molecule's ligand exchanges in r²SCAN+rVV10 released this share of a whole cycle's measured heat, which includes the film's condensation: 72% for Al₂O₃. These checks, and any counts of repeated searches, are from calculations in our DFT code, another code. On our DFT code's structures for 81 cases, VASP's barriers and energies differed from that code's by a mean 0.016 eV in r²SCAN+rVV10 (1.4% of their mean size), by 0.009 eV or less in HSE06-D3(BJ) and RPBE (under 1%), and by 0.031 eV in rev-vdW-DF2 (3%). In the 38 quickest of 64 cases that were repeated whole, r²SCAN+rVV10's values differed by a median 0.013 eV (1%). But three of those searches ended with another path or site, and had values up to fourfold, or 1.5 eV, apart. RPBE has no dispersion term, so can put a state that dispersion binds, as it does a large adsorbed molecule, far too high. The methods' agreement is therefore also counted without it."}, {"for": ["Me"], "about": "Plane-wave PAW DFT on slabs in VASP 6.6.1, with no zero-point terms. A learned potential proposed the structures, r²SCAN+rVV10 converged them, and any other method is a single point on those. This sort of step missed our check against measurements. Against 4 measured apparent activation energies, of silanes with silica's OH and of water with Al–CH₃, with zero-point terms added, r²SCAN+rVV10 was off by 0.27 eV on average (31% of their mean size), and too low in 2. On the same structures the error was 0.26 eV (30%) in HSE06-D3(BJ), 0.28 eV (33%) in rev-vdW-DF2, 0.48 eV (56%) in RPBE. Of 5 differences over 0.3 eV between those cases, r²SCAN+rVV10 had the right sign in 3, and was off by 0.45 eV (55%) on average. One reference was measured in supercritical CO₂, and one is our slope through two measured rates. No barrier of a metal precursor, or on a nitride, was checked. As a rough test of energies, one molecule's ligand exchanges in r²SCAN+rVV10 released this share of a whole cycle's measured heat, which includes the film's condensation: 72% for Al₂O₃. These checks, and any counts of repeated searches, are from calculations in our DFT code, another code. On our DFT code's structures for 81 cases, VASP's barriers and energies differed from that code's by a mean 0.016 eV in r²SCAN+rVV10 (1.4% of their mean size), by 0.009 eV or less in HSE06-D3(BJ) and RPBE (under 1%), and by 0.031 eV in rev-vdW-DF2 (3%). In the 38 quickest of 64 cases that were repeated whole, r²SCAN+rVV10's values differed by a median 0.013 eV (1%). But three of those searches ended with another path or site, and had values up to fourfold, or 1.5 eV, apart. RPBE has no dispersion term, so can put a state that dispersion binds, as it does a large adsorbed molecule, far too high. The methods' agreement is therefore also counted without it. A value “on a cluster” is a hybrid's on the slab, corrected to the named method on a cluster that is cut from it, and so isn't independent of that hybrid's."}], "members": [{"member": "Cl", "note": "Its own record lists a doubt. Its path starts with a bond already parted, so its barrier may be only a later part's.", "r²SCAN+rVV10": -0.82, "HSE06-D3(BJ)": -0.85, "rev-vdW-DF2": -0.73, "RPBE": 0.66}, {"member": "Me", "r²SCAN+rVV10": -0.17, "HSE06-D3(BJ)": -0.19, "rev-vdW-DF2": -0.05, "RPBE": 1.15, "ωB97M-V on a cluster": -0.19}], "agreement": {"margin": 0.03, "all methods but RPBE and ωB97M-V on a cluster": {"on_each_member's_sign": {"agree": 2, "disagree": 0}, "on_each_pair's_order": {"agree": 1, "disagree": 0}}, "all methods": {"on_each_member's_sign": {"agree": 0, "disagree": 2}, "on_each_pair's_order": {"agree": 1, "disagree": 0}}, "HSE06-D3(BJ) against r²SCAN+rVV10": {"on_each_member's_sign": {"agree": 2, "disagree": 0}, "on_each_pair's_order": {"agree": 1, "disagree": 0}, "mean_difference": -0.025, "mean_absolute_difference_as_percent_of_the_mean_size": 5.1, "mean_absolute_difference_in_changes_between_members_as_percent_of_their_mean_size": 1.5}, "rev-vdW-DF2 against r²SCAN+rVV10": {"on_each_member's_sign": {"agree": 2, "disagree": 0}, "on_each_pair's_order": {"agree": 1, "disagree": 0}, "mean_difference": 0.105, "mean_absolute_difference_as_percent_of_the_mean_size": 21.2, "mean_absolute_difference_in_changes_between_members_as_percent_of_their_mean_size": 4.6}, "RPBE against r²SCAN+rVV10": {"on_each_member's_sign": {"agree": 0, "disagree": 2}, "on_each_pair's_order": {"agree": 1, "disagree": 0}, "mean_difference": 1.4, "mean_absolute_difference_as_percent_of_the_mean_size": 282.8, "mean_absolute_difference_in_changes_between_members_as_percent_of_their_mean_size": 24.6}}}, {"quantity": "the adsorption energy, in eV", "methods_and_checks": [{"for": ["Cl"], "about": "Plane-wave PAW DFT on slabs in VASP 6.6.1, with no zero-point terms. A learned potential proposed the structures, r²SCAN+rVV10 converged them, and any other method is a single point on those. This sort of step missed our check against measurements. Against 4 measured apparent activation energies, of silanes with silica's OH and of water with Al–CH₃, with zero-point terms added, r²SCAN+rVV10 was off by 0.27 eV on average (31% of their mean size), and too low in 2. On the same structures the error was 0.26 eV (30%) in HSE06-D3(BJ), 0.28 eV (33%) in rev-vdW-DF2, 0.48 eV (56%) in RPBE. Of 5 differences over 0.3 eV between those cases, r²SCAN+rVV10 had the right sign in 3, and was off by 0.45 eV (55%) on average. One reference was measured in supercritical CO₂, and one is our slope through two measured rates. No barrier of a metal precursor, or on a nitride, was checked. As a rough test of energies, one molecule's ligand exchanges in r²SCAN+rVV10 released this share of a whole cycle's measured heat, which includes the film's condensation: 72% for Al₂O₃. These checks, and any counts of repeated searches, are from calculations in our DFT code, another code. On our DFT code's structures for 81 cases, VASP's barriers and energies differed from that code's by a mean 0.016 eV in r²SCAN+rVV10 (1.4% of their mean size), by 0.009 eV or less in HSE06-D3(BJ) and RPBE (under 1%), and by 0.031 eV in rev-vdW-DF2 (3%). In the 38 quickest of 64 cases that were repeated whole, r²SCAN+rVV10's values differed by a median 0.013 eV (1%). But three of those searches ended with another path or site, and had values up to fourfold, or 1.5 eV, apart. RPBE has no dispersion term, so can put a state that dispersion binds, as it does a large adsorbed molecule, far too high. The methods' agreement is therefore also counted without it."}, {"for": ["Me"], "about": "Plane-wave PAW DFT on slabs in VASP 6.6.1, with no zero-point terms. A learned potential proposed the structures, r²SCAN+rVV10 converged them, and any other method is a single point on those. This sort of step missed our check against measurements. Against 4 measured apparent activation energies, of silanes with silica's OH and of water with Al–CH₃, with zero-point terms added, r²SCAN+rVV10 was off by 0.27 eV on average (31% of their mean size), and too low in 2. On the same structures the error was 0.26 eV (30%) in HSE06-D3(BJ), 0.28 eV (33%) in rev-vdW-DF2, 0.48 eV (56%) in RPBE. Of 5 differences over 0.3 eV between those cases, r²SCAN+rVV10 had the right sign in 3, and was off by 0.45 eV (55%) on average. One reference was measured in supercritical CO₂, and one is our slope through two measured rates. No barrier of a metal precursor, or on a nitride, was checked. As a rough test of energies, one molecule's ligand exchanges in r²SCAN+rVV10 released this share of a whole cycle's measured heat, which includes the film's condensation: 72% for Al₂O₃. These checks, and any counts of repeated searches, are from calculations in our DFT code, another code. On our DFT code's structures for 81 cases, VASP's barriers and energies differed from that code's by a mean 0.016 eV in r²SCAN+rVV10 (1.4% of their mean size), by 0.009 eV or less in HSE06-D3(BJ) and RPBE (under 1%), and by 0.031 eV in rev-vdW-DF2 (3%). In the 38 quickest of 64 cases that were repeated whole, r²SCAN+rVV10's values differed by a median 0.013 eV (1%). But three of those searches ended with another path or site, and had values up to fourfold, or 1.5 eV, apart. RPBE has no dispersion term, so can put a state that dispersion binds, as it does a large adsorbed molecule, far too high. The methods' agreement is therefore also counted without it. A value “on a cluster” is a hybrid's on the slab, corrected to the named method on a cluster that is cut from it, and so isn't independent of that hybrid's."}], "members": [{"member": "Cl", "note": "Its own record lists a doubt. Its path starts with a bond already parted, so its barrier may be only a later part's.", "r²SCAN+rVV10": -1.35, "HSE06-D3(BJ)": -1.4, "rev-vdW-DF2": -1.18, "RPBE": 0.3}, {"member": "Me", "r²SCAN+rVV10": -0.67, "HSE06-D3(BJ)": -0.75, "rev-vdW-DF2": -0.58, "RPBE": 0.31, "ωB97M-V on a cluster": -0.75}], "agreement": {"margin": 0.03, "all methods but RPBE and ωB97M-V on a cluster": {"on_each_member's_sign": {"agree": 2, "disagree": 0}, "on_each_pair's_order": {"agree": 1, "disagree": 0}}, "all methods": {"on_each_member's_sign": {"agree": 0, "disagree": 2}, "on_each_pair's_order": {"agree": 0, "disagree": 0, "too_close_to_tell": 1}}, "HSE06-D3(BJ) against r²SCAN+rVV10": {"on_each_member's_sign": {"agree": 2, "disagree": 0}, "on_each_pair's_order": {"agree": 1, "disagree": 0}, "mean_difference": -0.065, "mean_absolute_difference_as_percent_of_the_mean_size": 6.4, "mean_absolute_difference_in_changes_between_members_as_percent_of_their_mean_size": 4.4}, "rev-vdW-DF2 against r²SCAN+rVV10": {"on_each_member's_sign": {"agree": 2, "disagree": 0}, "on_each_pair's_order": {"agree": 1, "disagree": 0}, "mean_difference": 0.13, "mean_absolute_difference_as_percent_of_the_mean_size": 12.9, "mean_absolute_difference_in_changes_between_members_as_percent_of_their_mean_size": 11.8}, "RPBE against r²SCAN+rVV10": {"on_each_member's_sign": {"agree": 0, "disagree": 2}, "on_each_pair's_order": {"agree": 0, "disagree": 0, "too_close_to_tell": 1}, "mean_difference": 1.31, "mean_absolute_difference_as_percent_of_the_mean_size": 130.2, "mean_absolute_difference_in_changes_between_members_as_percent_of_their_mean_size": 98.5}}}, {"quantity": "the reaction energy, in eV", "methods_and_checks": [{"for": ["Cl"], "about": "Plane-wave PAW DFT on slabs in VASP 6.6.1, with no zero-point terms. A learned potential proposed the structures, r²SCAN+rVV10 converged them, and any other method is a single point on those. This sort of step missed our check against measurements. Against 4 measured apparent activation energies, of silanes with silica's OH and of water with Al–CH₃, with zero-point terms added, r²SCAN+rVV10 was off by 0.27 eV on average (31% of their mean size), and too low in 2. On the same structures the error was 0.26 eV (30%) in HSE06-D3(BJ), 0.28 eV (33%) in rev-vdW-DF2, 0.48 eV (56%) in RPBE. Of 5 differences over 0.3 eV between those cases, r²SCAN+rVV10 had the right sign in 3, and was off by 0.45 eV (55%) on average. One reference was measured in supercritical CO₂, and one is our slope through two measured rates. No barrier of a metal precursor, or on a nitride, was checked. As a rough test of energies, one molecule's ligand exchanges in r²SCAN+rVV10 released this share of a whole cycle's measured heat, which includes the film's condensation: 72% for Al₂O₃. These checks, and any counts of repeated searches, are from calculations in our DFT code, another code. On our DFT code's structures for 81 cases, VASP's barriers and energies differed from that code's by a mean 0.016 eV in r²SCAN+rVV10 (1.4% of their mean size), by 0.009 eV or less in HSE06-D3(BJ) and RPBE (under 1%), and by 0.031 eV in rev-vdW-DF2 (3%). In the 38 quickest of 64 cases that were repeated whole, r²SCAN+rVV10's values differed by a median 0.013 eV (1%). But three of those searches ended with another path or site, and had values up to fourfold, or 1.5 eV, apart. RPBE has no dispersion term, so can put a state that dispersion binds, as it does a large adsorbed molecule, far too high. The methods' agreement is therefore also counted without it."}, {"for": ["Me"], "about": "Plane-wave PAW DFT on slabs in VASP 6.6.1, with no zero-point terms. A learned potential proposed the structures, r²SCAN+rVV10 converged them, and any other method is a single point on those. This sort of step missed our check against measurements. Against 4 measured apparent activation energies, of silanes with silica's OH and of water with Al–CH₃, with zero-point terms added, r²SCAN+rVV10 was off by 0.27 eV on average (31% of their mean size), and too low in 2. On the same structures the error was 0.26 eV (30%) in HSE06-D3(BJ), 0.28 eV (33%) in rev-vdW-DF2, 0.48 eV (56%) in RPBE. Of 5 differences over 0.3 eV between those cases, r²SCAN+rVV10 had the right sign in 3, and was off by 0.45 eV (55%) on average. One reference was measured in supercritical CO₂, and one is our slope through two measured rates. No barrier of a metal precursor, or on a nitride, was checked. As a rough test of energies, one molecule's ligand exchanges in r²SCAN+rVV10 released this share of a whole cycle's measured heat, which includes the film's condensation: 72% for Al₂O₃. These checks, and any counts of repeated searches, are from calculations in our DFT code, another code. On our DFT code's structures for 81 cases, VASP's barriers and energies differed from that code's by a mean 0.016 eV in r²SCAN+rVV10 (1.4% of their mean size), by 0.009 eV or less in HSE06-D3(BJ) and RPBE (under 1%), and by 0.031 eV in rev-vdW-DF2 (3%). In the 38 quickest of 64 cases that were repeated whole, r²SCAN+rVV10's values differed by a median 0.013 eV (1%). But three of those searches ended with another path or site, and had values up to fourfold, or 1.5 eV, apart. RPBE has no dispersion term, so can put a state that dispersion binds, as it does a large adsorbed molecule, far too high. The methods' agreement is therefore also counted without it. A value “on a cluster” is a hybrid's on the slab, corrected to the named method on a cluster that is cut from it, and so isn't independent of that hybrid's."}], "members": [{"member": "Cl", "note": "Its own record lists a doubt. Its path starts with a bond already parted, so its barrier may be only a later part's.", "r²SCAN+rVV10": -1.2, "HSE06-D3(BJ)": -1.27, "rev-vdW-DF2": -1.05, "RPBE": 0.12}, {"member": "Me", "note": "In RPBE another of its products lies lower.", "r²SCAN+rVV10": -2.7, "HSE06-D3(BJ)": -2.73, "rev-vdW-DF2": -2.53, "RPBE": -1.54}], "agreement": {"margin": 0.03, "all methods but RPBE": {"on_each_member's_sign": {"agree": 2, "disagree": 0}, "on_each_pair's_order": {"agree": 1, "disagree": 0}}, "all methods": {"on_each_member's_sign": {"agree": 1, "disagree": 1}, "on_each_pair's_order": {"agree": 1, "disagree": 0}}, "HSE06-D3(BJ) against r²SCAN+rVV10": {"on_each_member's_sign": {"agree": 2, "disagree": 0}, "on_each_pair's_order": {"agree": 1, "disagree": 0}, "mean_difference": -0.05, "mean_absolute_difference_as_percent_of_the_mean_size": 2.6, "mean_absolute_difference_in_changes_between_members_as_percent_of_their_mean_size": 2.7}, "rev-vdW-DF2 against r²SCAN+rVV10": {"on_each_member's_sign": {"agree": 2, "disagree": 0}, "on_each_pair's_order": {"agree": 1, "disagree": 0}, "mean_difference": 0.16, "mean_absolute_difference_as_percent_of_the_mean_size": 8.2, "mean_absolute_difference_in_changes_between_members_as_percent_of_their_mean_size": 1.3}, "RPBE against r²SCAN+rVV10": {"on_each_member's_sign": {"agree": 1, "disagree": 1}, "on_each_pair's_order": {"agree": 1, "disagree": 0}, "mean_difference": 1.24, "mean_absolute_difference_as_percent_of_the_mean_size": 63.6, "mean_absolute_difference_in_changes_between_members_as_percent_of_their_mean_size": 10.7}}}]}